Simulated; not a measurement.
{"formula": "AlVMoO7", "space_group": "Pnma", "property": "phonon spectrum", "method": {"name": "harmonic phonons by finite displacements in r²SCAN", "program": "The DFT code for the forces and phonopy 4.13 for the interpolation, with our own scripts for the force constants and sums", "known_error": "In our tests of r²SCAN on insulators without moments, the highest optical frequency at Γ, without any longitudinal shift, was typically 1.3% from the measured one (91 crystals) and the entropy at 298 K 1.2% (62), with nine in ten within about 6 and 4%, but one soft polar mode was 30% too low."}, "notes": ["The force constants are from frozen waves at 8 distinct wavevectors, on a superlattice that is at least 10 Å across.", "The LO–TO splitting is from Born charges and ε∞ found by perturbation theory with r²SCAN.", "The optical frequencies at Γ are without the shift of the longitudinal modes.", "The sums over the modes are given whether or not the crystal survives to each temperature, and leave out anharmonicity and thermal expansion.", "An instability between the calculated wavevectors could be missed, as could a weak one to a uniform strain.", "The Debye temperature is that of a Debye spectrum with the same mean frequency, and can lie far from the usual one, which rests on the sound waves.", "The dispersion's lines are in the reciprocal axes of the conventional cell, and run from Γ up to the wave that doubles the primitive cell. A point with * is interpolated, which is least sure for the lowest branches, and can make a real mode imaginary. At ζ = 0 the longitudinal modes have their shift for that direction. Only the lowest and the highest modes are listed, and … stands for the rest.", "Wavevectors q are in the reciprocal axes of the conventional cell.", "The remaining notes are on the crystal's structure and ground state.", "In our tests on thirteen oxides of pentavalent V, the gap in r²SCAN was from 13% narrower than the measured one to 30% wider, and more often wider."], "structure": {"cell": {"a": 12.788, "b": 5.372, "c": 8.171}, "sites": [["Al", "4c", 0.1123, 0.25, 0.2346], ["V", "4c", 0.0132, 0.25, 0.5695], ["Mo", "4c", 0.3555, 0.25, 0.454], ["O", "4c", 0.0921, 0.25, 0.7177], ["O", "4c", 0.2468, 0.25, 0.322], ["O", "4c", 0.4731, 0.25, 0.3423], ["O", "8d", 0.07, 0.0209, 0.4026], ["O", "8d", 0.1482, 0.008, 0.0848]], "relaxed_in": "r²SCAN", "starting_structure": "a measured one from the Crystallography Open Database"}, "values": {"has_imaginary_modes": false, "highest_frequency_cm-1": 1093, "optical_frequencies_at_gamma_cm-1": [42, 64, 64, 67, 69, 76, 86, 88, 89, 96, 116, 118, 128, 143, 146, 147, 151, 159, 163, 170, 177, 180, 190, 195, 202, 211, 216, 219, 219, 221, 228, 235, 240, 243, 246, 251, 252, 264, 267, 281, 290, 292, 300, 302, 304, 308, 310, 311, 311, 315, 321, 327, 336, 336, 340, 348, 349, 352, 356, 367, 368, 376, 388, 388, 388, 389, 396, 397, 398, 416, 423, 431, 434, 434, 436, 437, 440, 469, 474, 477, 481, 492, 496, 511, 513, 520, 524, 583, 583, 601, 604, 701, 702, 771, 772, 783, 791, 876, 895, 896, 897, 899, 900, 901, 912, 918, 996, 1008, 1018, 1039, 1046, 1048, 1050, 1064, 1071, 1075, 1083], "highest_longitudinal_frequency_at_gamma_cm-1": 1093, "frequencies_at_zone_boundary_cm-1": {"q = (1/2, 0, 1/2)": [29, 29, 50, 50, 51, 51, 65, 65, 67, 67, 90, 90, 115, 115, 130, 130, 135, 135, 144, 144, 166, 166, 185, 185, 186, 186, 200, 200, 212, 212, 221, 221, 222, 222, 225, 225, 249, 249, 256, 256, 261, 261, 284, 284, 293, 293, 308, 308, 316, 316, 318, 318, 319, 319, 321, 321, 338, 338, 348, 348, 354, 354, 372, 372, 373, 373, 392, 392, 396, 396, 404, 404, 420, 420, 433, 433, 436, 436, 445, 445, 448, 448, 500, 500, 505, 505, 511, 511, 539, 539, 583, 583, 612, 612, 702, 702, 770, 770, 792, 792, 884, 884, 897, 897, 901, 901, 905, 905, 972, 972, 1006, 1006, 1050, 1050, 1058, 1058, 1074, 1074, 1085, 1085], "q = (1/2, 0, 0)": [33, 33, 49, 49, 64, 64, 74, 74, 76, 76, 89, 89, 100, 100, 116, 116, 135, 135, 150, 150, 172, 172, 178, 178, 181, 181, 203, 203, 205, 205, 222, 222, 228, 228, 232, 232, 247, 247, 256, 256, 264, 264, 290, 290, 292, 292, 293, 293, 309, 309, 315, 315, 318, 318, 335, 335, 347, 347, 349, 349, 350, 350, 367, 367, 377, 377, 388, 388, 393, 393, 397, 397, 420, 420, 434, 434, 438, 438, 450, 450, 476, 476, 486, 486, 508, 508, 512, 512, 522, 522, 583, 583, 605, 605, 702, 702, 771, 771, 793, 793, 882, 882, 898, 898, 901, 901, 910, 910, 997, 997, 1013, 1013, 1043, 1043, 1049, 1049, 1073, 1073, 1081, 1081], "q = (0, 0, 1/2)": [49, 49, 52, 52, 53, 53, 69, 69, 74, 74, 82, 82, 105, 105, 110, 110, 146, 146, 151, 151, 158, 158, 174, 174, 186, 186, 208, 208, 213, 213, 220, 220, 226, 226, 235, 235, 243, 243, 253, 253, 264, 264, 288, 288, 291, 291, 306, 306, 312, 312, 315, 315, 318, 318, 322, 322, 335, 335, 348, 348, 360, 360, 367, 367, 387, 387, 393, 393, 395, 395, 405, 405, 420, 420, 430, 430, 433, 433, 436, 436, 457, 457, 498, 498, 511, 511, 511, 511, 536, 536, 583, 583, 612, 612, 702, 702, 771, 771, 787, 787, 880, 880, 897, 897, 901, 901, 915, 915, 969, 969, 1004, 1004, 1049, 1049, 1060, 1060, 1072, 1072, 1089, 1089], "q = (1/2, 1/2, 0)": [68, 68, 68, 68, 107, 107, 107, 107, 113, 113, 113, 113, 143, 143, 143, 143, 160, 160, 160, 160, 183, 183, 183, 183, 205, 205, 205, 205, 220, 220, 220, 220, 240, 240, 240, 240, 260, 260, 260, 260, 287, 287, 287, 287, 307, 307, 307, 307, 315, 315, 315, 315, 326, 326, 326, 326, 340, 340, 340, 340, 364, 364, 364, 364, 374, 374, 374, 374, 399, 399, 399, 399, 438, 438, 438, 438, 465, 465, 465, 465, 472, 472, 472, 472, 478, 478, 478, 478, 552, 552, 552, 552, 714, 714, 714, 714, 767, 767, 767, 767, 884, 884, 884, 884, 910, 910, 910, 910, 1029, 1029, 1029, 1029, 1037, 1037, 1037, 1037, 1058, 1058, 1058, 1058], "q = (0, 1/2, 1/2)": [73, 73, 89, 89, 95, 95, 102, 102, 110, 110, 119, 119, 129, 129, 147, 147, 151, 151, 170, 170, 174, 174, 194, 194, 202, 202, 204, 204, 216, 216, 225, 225, 234, 234, 249, 249, 264, 264, 266, 266, 289, 289, 292, 292, 293, 293, 302, 302, 315, 315, 319, 319, 321, 321, 333, 333, 333, 333, 345, 345, 359, 359, 359, 359, 369, 369, 378, 378, 407, 407, 410, 410, 427, 427, 442, 442, 459, 459, 462, 462, 472, 472, 475, 475, 478, 478, 481, 481, 555, 555, 555, 555, 713, 713, 714, 714, 759, 759, 767, 767, 886, 886, 889, 889, 908, 908, 914, 914, 1016, 1016, 1029, 1029, 1033, 1033, 1037, 1037, 1062, 1062, 1063, 1063], "q = (0, 1/2, 0)": [76, 76, 81, 81, 97, 97, 100, 100, 105, 105, 113, 113, 139, 139, 149, 149, 153, 153, 162, 162, 170, 170, 197, 197, 204, 204, 213, 213, 217, 217, 227, 227, 235, 235, 247, 247, 257, 257, 265, 265, 275, 275, 288, 288, 303, 303, 313, 313, 313, 313, 315, 315, 321, 321, 328, 328, 339, 339, 344, 344, 365, 365, 366, 366, 372, 372, 377, 377, 389, 389, 409, 409, 427, 427, 445, 445, 461, 461, 469, 469, 472, 472, 473, 473, 477, 477, 481, 481, 550, 550, 556, 556, 713, 713, 715, 715, 754, 754, 778, 778, 883, 883, 886, 886, 907, 907, 914, 914, 1023, 1023, 1034, 1034, 1035, 1035, 1039, 1039, 1058, 1058, 1059, 1059], "q = (1/2, 1/2, 1/2)": [85, 85, 85, 85, 101, 101, 101, 101, 111, 111, 111, 111, 136, 136, 136, 136, 155, 155, 155, 155, 187, 187, 187, 187, 209, 209, 209, 209, 221, 221, 221, 221, 243, 243, 243, 243, 260, 260, 260, 260, 284, 284, 284, 284, 301, 301, 301, 301, 317, 317, 317, 317, 331, 331, 331, 331, 340, 340, 340, 340, 358, 358, 358, 358, 372, 372, 372, 372, 408, 408, 408, 408, 436, 436, 436, 436, 460, 460, 460, 460, 472, 472, 472, 472, 479, 479, 479, 479, 555, 555, 555, 555, 713, 713, 713, 713, 763, 763, 763, 763, 888, 888, 888, 888, 910, 910, 910, 910, 1023, 1023, 1023, 1023, 1035, 1035, 1035, 1035, 1063, 1063, 1063, 1063]}, "dispersion_cm-1": {"(ζ, 0, 0)": {"ζ = 0": [0, 0, 0, 42, 64, 64, 67, 69, 77, 86, 88, 89, 96, 116, 118, 130, 143, "…", 1050, 1071, 1075, 1080, 1083], "ζ = 1/4*": [19, 26, 40, 44, 64, 64, 68, 69, 73, 84, 88, 90, 97, 111, 115, "…", 1050, 1072, 1075, 1080, 1082], "ζ = 1/2": [33, 33, 49, 49, 64, 64, 74, 74, 76, 76, 89, 89, 100, 100, 116, 116, 135, 135, 150, 150, 172, 172, 178, 178, 181, 181, 203, 203, 205, 205, "…", 1013, 1013, 1043, 1043, 1049, 1049, 1073, 1073, 1081, 1081]}, "(0, ζ, 0)": {"ζ = 0": [0, 0, 0, 42, 64, 64, 69, 70, 76, 86, 88, 89, 96, 116, 118, 128, 143, "…", 1050, 1064, 1071, 1075, 1083], "ζ = 1/4*": [45, 50, 59, 71, 72, 89, 100, 113, 117, 119, 121, 122, 126, 128, 131, "…", 1049, 1058, 1063, 1067, 1071], "ζ = 1/2": [76, 76, 81, 81, 97, 97, 100, 100, 105, 105, 113, 113, 139, 139, 149, 149, 153, 153, 162, 162, 170, 170, 197, 197, 204, 204, 213, 213, 217, 217, "…", 1034, 1034, 1035, 1035, 1039, 1039, 1058, 1058, 1059, 1059]}, "(0, 0, ζ)": {"ζ = 0": [0, 0, 0, 42, 64, 64, 67, 69, 76, 86, 89, 89, 96, 116, 118, 128, 143, "…", 1064, 1066, 1075, 1083, 1093], "ζ = 1/4*": [32, 38, 42, 49, 56, 61, 61, 67, 70, 71, 93, 93, 106, 112, 114, "…", 1063, 1064, 1075, 1085, 1092], "ζ = 1/2": [49, 49, 52, 52, 53, 53, 69, 69, 74, 74, 82, 82, 105, 105, 110, 110, 146, 146, 151, 151, 158, 158, 174, 174, 186, 186, 208, 208, 213, 213, "…", 1004, 1004, 1049, 1049, 1060, 1060, 1072, 1072, 1089, 1089]}}, "density_of_states": {"bin_width_cm-1": 100, "percent_of_modes": [7, 15, 16, 20, 14, 4, 1, 5, 3, 4, 9]}, "mean_frequency_cm-1": 437, "mean_frequency_by_element_cm-1": {"Al": 408, "V": 387, "Mo": 319, "O": 465}, "debye_temperature_of_the_mean_frequency_K": 838, "widest_gap_cm-1": 75, "branch_groups": [{"branches": 96, "range_cm-1": [0, 725], "kinetic_energy_percent": {"O": 66, "Al": 12, "V": 11, "Mo": 11}}, {"branches": 4, "range_cm-1": [736, 801], "kinetic_energy_percent": {"O": 87, "V": 10}}, {"branches": 8, "range_cm-1": [876, 918], "kinetic_energy_percent": {"O": 83, "Mo": 16}}, {"branches": 12, "range_cm-1": [944, 1093], "kinetic_energy_percent": {"O": 86}}], "zero_point_energy_meV_per_atom": 81.3, "vibrational_free_energy_meV_per_atom": {"50 K": 81, "100 K": 80, "200 K": 72, "298 K": 57, "600 K": -21, "1000 K": -178}, "vibrational_entropy_J_per_K_mol_atoms": {"50 K": 1.2, "100 K": 4.3, "200 K": 11.3, "298 K": 17.5, "600 K": 31.5, "1000 K": 43.3}, "isochoric_heat_capacity_J_per_K_mol_atoms": {"50 K": 2.5, "100 K": 6.9, "200 K": 13.6, "298 K": 17.4, "600 K": 22.2, "1000 K": 23.8}, "isochoric_specific_heat_at_298_K_J_per_g_K": 0.608, "mean_on_site_force_constant_N_per_m": {"Al": 292, "V": 684, "Mo": 1035, "O": 294}, "rms_displacement_along_one_axis_at_298_K_Å": {"Al": 0.074, "V": 0.08, "Mo": 0.07, "O": 0.111}, "rms_displacement_along_one_axis_at_0_K_Å": {"Al": 0.044, "V": 0.04, "Mo": 0.033, "O": 0.063}, "rms_displacement_by_axis_at_298_K_Å": {"Al": {"a": 0.072, "b": 0.074, "c": 0.077}, "V": {"a": 0.095, "b": 0.064, "c": 0.079}, "Mo": {"a": 0.063, "b": 0.072, "c": 0.074}, "O": {"a": 0.114, "b": 0.107, "c": 0.111}}}, "ground_state": {"method": "r²SCAN", "program": "dft", "energy_above_hull_meV_per_atom": 1, "magnetic_order": "none"}, "notes_on_the_results": {"notes": ["The zone's boundary is listed only where a wave doubles the cell. The softest mode there has 59% of its kinetic energy on O, 25% on V and 11% on Mo. O moves furthest."]}, "run_times": {"this_property": ["r²SCAN single point (40 atoms, 32 k-points): 47 s on 4 vCPUs (AMD EPYC).", "r²SCAN single point, 150 runs: from 14 s (40 atoms, 32 k-points) to 50 s (80 atoms, 16 k-points) on 16 vCPUs (AMD EPYC), summing to 83 min.", "r²SCAN DFPT permittivity and Born charges with their ground state (40 atoms, 36 k-points, further k-points of its own for the field's response): 44 s on 16 vCPUs (AMD EPYC).", "phonopy, phonon spectrum and thermal properties from given force constants (40 atoms): 8 s on 4 vCPUs (AMD EPYC).", "phonopy, phonon density of states from given force constants (40 atoms): 3 s on 4 vCPUs (AMD EPYC).", "phonopy, phonon dispersion from given force constants (40 atoms): 2 s on 4 vCPUs (AMD EPYC).", "Together these used 22 vCPU-hours."]}}